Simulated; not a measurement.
{"formula": "Cs2NaTiF6", "space_group": "C2/m", "property": "phonon spectrum", "method": {"name": "harmonic phonons by finite displacements in r²SCAN+U", "program": "Our DFT code for the forces and phonopy 4.13 for the interpolation, with our own scripts for the force constants and sums", "known_error": "In our tests of r²SCAN, 11 of 136 crystals with a measured structure had an imaginary mode, and in 7 crystals whose lowest mode was at 20i to 73i cm⁻¹, VASP's lay within 9 cm⁻¹ of it."}, "notes": ["The force constants are from frozen waves at 6 distinct wavevectors, on a superlattice that is at least 12 Å across.", "The LO–TO splitting is from Born charges and ε∞ found by perturbation theory in our DFT code with PBEsol+U, on the crystal as relaxed in PBEsol+U, with a U of 4 eV on Ti, so the longitudinal modes and the highest frequency are less sure than the rest.", "The optical frequencies at Γ are without the shift of the longitudinal modes.", "The zone's boundary is listed only where a wave doubles the cell.", "The dispersion's lines are in the reciprocal axes of the conventional cell, and run from Γ up to the wave that doubles the primitive cell. A point with * is interpolated, which is least sure for the lowest branches, and can make a real mode imaginary. At ζ = 0 the longitudinal modes have their shift for that direction.", "A negative frequency is an imaginary one.", "Wavevectors q are in the reciprocal axes of the conventional cell.", "The remaining notes are on the crystal's structure and ground state.", "In our tests on five chlorides and bromides, the gap in r²SCAN with a U was up to 1.5 eV too narrow. We have tested no fluoride, whose gap may be several eV too narrow.", "r²SCAN+U can choose the wrong magnetic order, or give one to a crystal that really has none.", "A U can give moments to a compound with one d electron that really has none, as it does the metal SrVO₃, and VO₂, whose ions really pair.", "With a U, an order of the d orbitals can distort a crystal far more than it really does."], "caution": "Some of these results are doubtful; see the notes after them.", "structure": {"cell": {"a": 10.914, "b": 6.316, "c": 10.804, "beta": 109.77}, "sites": [["Cs", "4i", 0.1311, 0, 0.3817], ["Cs", "4i", 0.2797, 0, 0.8464], ["Na", "4i", 0.406, 0, 0.2096], ["Ti", "2a", 0, 0, 0], ["Ti", "2d", 0, 0.5, 0.5], ["F", "4i", 0.1903, 0, 0.1109], ["F", "4i", 0.3935, 0, 0.6194], ["F", "8j", 0.037, 0.2274, 0.8918], ["F", "8j", 0.1073, 0.28, 0.6159]], "relaxed_in": "r²SCAN+U (U = 1.4 eV on Ti)", "starting_structure": "a calculated one from the Materials Project"}, "values": {"has_imaginary_modes": true, "most_imaginary_frequency_cm-1": -103, "most_imaginary_at": "q = (1, 0, 0)", "highest_frequency_cm-1": 553, "optical_frequencies_at_gamma_cm-1": [-90, 50, 54, 54, 55, 59, 63, 70, 73, 77, 80, 86, 86, 89, 91, 94, 101, 103, 107, 117, 125, 135, 145, 153, 154, 167, 184, 189, 192, 196, 197, 200, 204, 208, 217, 222, 231, 236, 243, 243, 247, 248, 272, 276, 277, 282, 296, 385, 400, 454, 461, 473, 482, 491, 502, 517, 538], "highest_longitudinal_frequency_at_gamma_cm-1": 553, "frequencies_at_zone_boundary_cm-1": {"q = (1, 0, 0)": [-103, 50, 50, 51, 54, 54, 57, 58, 62, 65, 68, 74, 82, 82, 84, 89, 96, 100, 100, 104, 108, 120, 122, 130, 137, 144, 154, 157, 171, 177, 183, 184, 193, 196, 197, 199, 208, 213, 225, 231, 236, 245, 249, 256, 256, 272, 279, 282, 290, 300, 401, 420, 452, 475, 482, 491, 497, 501, 516, 528], "q = (1, 0, 1/2)": [-90, 43, 50, 52, 57, 57, 57, 57, 67, 67, 68, 76, 80, 81, 91, 95, 96, 101, 107, 107, 108, 114, 124, 126, 132, 147, 148, 160, 163, 167, 178, 189, 193, 193, 200, 208, 211, 216, 218, 232, 236, 240, 250, 254, 265, 270, 277, 280, 292, 299, 399, 415, 460, 486, 487, 488, 501, 501, 509, 519], "q = (0, 0, 1/2)": [-78, 19, 32, 32, 41, 53, 55, 62, 62, 63, 63, 72, 77, 80, 85, 91, 92, 95, 98, 102, 106, 109, 116, 123, 129, 144, 154, 155, 167, 170, 186, 194, 196, 200, 200, 209, 214, 218, 221, 238, 240, 241, 248, 250, 269, 270, 276, 279, 281, 300, 385, 399, 458, 460, 486, 487, 502, 516, 530, 548], "q = (1/2, 1/2, 0)": [-61, 40, 52, 53, 55, 57, 59, 59, 66, 66, 69, 72, 83, 86, 86, 91, 103, 104, 105, 107, 108, 112, 124, 129, 148, 150, 154, 158, 174, 176, 190, 193, 194, 197, 200, 201, 219, 226, 230, 231, 242, 248, 253, 255, 261, 273, 278, 284, 301, 302, 390, 404, 460, 462, 468, 493, 501, 514, 524, 527], "q = (1/2, 1/2, 1/2)": [-30, 49, 50, 51, 54, 57, 59, 62, 64, 65, 67, 73, 82, 84, 90, 95, 96, 100, 106, 107, 110, 119, 127, 132, 137, 146, 154, 157, 174, 174, 184, 186, 191, 200, 200, 205, 216, 226, 231, 236, 248, 248, 259, 259, 272, 277, 279, 286, 288, 300, 390, 406, 454, 462, 466, 483, 501, 516, 517, 542]}, "dispersion_cm-1": {"(ζ, 0, 0)": {"ζ = 0": [-90, 0, 0, 0, 50, 54, 54, 55, 59, 64, 70, 73, 77, 80, 86, 86, 89, 91, 100, 101, 103, 117, 125, 125, 136, 145, 153, 156, 167, 184, 190, 192, 196, 197, 200, 208, 211, 217, 222, 233, 236, 243, 243, 249, 263, 272, 275, 277, 282, 296, 385, 400, 460, 472, 482, 491, 502, 517, 523, 542], "ζ = 1/2*": [-96, 32, 35, 49, 51, 58, 58, 60, 61, 66, 71, 71, 73, 81, 82, 90, 92, 95, 103, 103, 106, 117, 120, 124, 133, 148, 150, 157, 172, 181, 190, 190, 193, 197, 199, 199, 214, 217, 221, 234, 239, 240, 248, 249, 256, 272, 278, 280, 291, 295, 392, 408, 460, 477, 482, 491, 502, 509, 516, 532], "ζ = 1": [-103, 50, 50, 51, 54, 54, 57, 58, 62, 65, 68, 74, 82, 82, 84, 89, 96, 100, 100, 104, 108, 120, 122, 130, 137, 144, 154, 157, 171, 177, 183, 184, 193, 196, 197, 199, 208, 213, 225, 231, 236, 245, 249, 256, 256, 272, 279, 282, 290, 300, 401, 420, 452, 475, 482, 491, 497, 501, 516, 528]}, "(0, ζ, 0)": {"ζ = 0": [-90, 0, 0, 0, 50, 54, 54, 55, 59, 63, 70, 73, 77, 80, 86, 86, 89, 94, 96, 101, 107, 117, 124, 125, 135, 145, 154, 156, 167, 184, 189, 192, 196, 197, 204, 208, 213, 217, 222, 231, 236, 243, 243, 247, 264, 272, 276, 277, 282, 296, 385, 400, 454, 461, 473, 491, 502, 517, 538, 553], "ζ = 1/2*": [-64, 35, 48, 54, 55, 57, 61, 61, 63, 67, 72, 77, 79, 81, 90, 95, 99, 105, 108, 111, 114, 116, 117, 126, 145, 150, 154, 159, 170, 182, 189, 193, 195, 198, 200, 208, 211, 229, 232, 235, 238, 241, 249, 258, 258, 271, 285, 292, 293, 301, 388, 403, 455, 467, 472, 497, 500, 507, 516, 536], "ζ = 1": [-103, 50, 50, 51, 54, 54, 57, 58, 62, 65, 68, 74, 82, 82, 84, 89, 96, 100, 100, 104, 108, 120, 122, 130, 137, 144, 154, 157, 171, 177, 183, 184, 193, 196, 197, 199, 208, 213, 225, 231, 236, 245, 249, 256, 256, 272, 279, 282, 290, 300, 401, 420, 452, 475, 482, 491, 497, 501, 516, 528]}, "(0, 0, ζ)": {"ζ = 0": [-90, 0, 0, 0, 50, 54, 54, 55, 59, 64, 70, 73, 77, 86, 86, 89, 91, 94, 101, 102, 103, 107, 117, 125, 136, 145, 153, 155, 167, 184, 192, 194, 196, 197, 200, 204, 208, 217, 222, 236, 243, 243, 247, 249, 266, 272, 275, 277, 283, 301, 385, 400, 454, 463, 482, 491, 502, 517, 528, 545], "ζ = 1/4*": [-85, 12, 17, 31, 44, 45, 59, 59, 60, 64, 67, 73, 77, 83, 85, 90, 93, 94, 100, 103, 104, 106, 120, 127, 128, 145, 153, 155, 167, 178, 186, 194, 197, 198, 202, 209, 209, 217, 221, 237, 242, 242, 248, 249, 267, 272, 276, 278, 282, 300, 385, 399, 456, 462, 483, 490, 502, 517, 529, 546], "ζ = 1/2": [-78, 19, 32, 32, 41, 53, 55, 62, 62, 63, 63, 72, 77, 80, 85, 91, 92, 95, 98, 102, 106, 109, 116, 123, 129, 144, 154, 155, 167, 170, 186, 194, 196, 200, 200, 209, 214, 218, 221, 238, 240, 241, 248, 250, 269, 270, 276, 279, 281, 300, 385, 399, 458, 460, 486, 487, 502, 516, 530, 548]}}, "density_of_states": {"bin_width_cm-1": 40, "percent_of_modes": [2, 18, 16, 10, 11, 10, 10, 5, 0, 2, 2, 4, 7, 2], "percent_imaginary": 1.7}, "mean_frequency_cm-1": null, "zero_point_energy_meV_per_atom": null, "vibrational_entropy_J_per_K_mol_atoms": null, "isochoric_heat_capacity_J_per_K_mol_atoms": null}, "ground_state": {"method": "r²SCAN+U", "program": "our DFT code", "energy_above_hull_meV_per_atom": 0, "magnetic_order": "ferromagnetic", "kind_of_order_is_decided_in_this_method": false}, "notes_on_the_results": {"notes": ["There are imaginary modes at 6 of the 6 wavevectors that were calculated. The lowest calculated mode is 103i cm⁻¹ at the zone-boundary point q = (1, 0, 0). It has 89% of its kinetic energy on F and 11% on Na. F moves furthest. So the crystal would distort at 0 K, unless zero-point motion prevents it. Heat can make such a structure stable, which harmonic phonons can't show.", "The sums over the modes don't count as values, since they need every mode to be real. With every imaginary mode, which is 1.7% of all, taken as a real one of the same size, the sums over the zone give a mean frequency of 206 cm⁻¹, a zero-point energy of 38.3 meV per atom, and at 298 K an entropy of 32.7 and a heat capacity of 22.4 J/(K·mol of atoms). The lowest gap in the spectrum runs from 303 to 385 cm⁻¹.", "The forces are those of its calculated ferromagnetic order at 0 K.", "Its d or f orbitals are ordered, and how its modes split depends on which of their states the search found.", "The remaining notes are on the crystal's structure and ground state.", "The crystal's relaxation began in space group R-3m with 20 atoms in the primitive cell, and didn't keep that symmetry.", "The magnetic order is undecided, since the lowest states are too close to rank with confidence."]}, "run_times": {"this_property": ["Our DFT code, r²SCAN+U single point, 160 runs (spin-polarised): from 29 s (20 atoms, 120 k-points) to 4.7 min (40 atoms, 60 k-points) on 16 vCPUs (AMD EPYC), summing to 6.6 h.", "Our DFT code, PBEsol+U single point, 4 runs (20 atoms, spin-polarised): from 11 s (18 k-points, light settings) to 26 s (30 k-points) on 4 vCPUs (AMD EPYC), summing to 72 s.", "Our DFT code, PBEsol+U search for the lowest filling of the orbitals, 2 runs (20 atoms, 9 k-points, spin-polarised, light settings): 14 to 73 s each on 4 vCPUs (AMD EPYC).", "Our DFT code, PBEsol+U relaxation, 2 runs (20 atoms, spin-polarised): 22 s (108 k-points, 2 steps) and 25 s (30 k-points, 8 steps) on 16 vCPUs (AMD EPYC).", "Our DFT code, PBEsol+U single point with band energies, 2 runs (20 atoms, 108 k-points, spin-polarised): 14 s (bands at 5 k-points) and 23 s (bands at 69 k-points) on 16 vCPUs (AMD EPYC).", "Our DFT code, PBEsol+U DFPT permittivity and Born charges with their ground state (20 atoms, 30 k-points, further k-points of its own for the field's response, spin-polarised): 97 s on 16 vCPUs (AMD EPYC).", "phonopy, phonon spectrum and thermal properties from given force constants (20 atoms): 9 s on 4 vCPUs (AMD EPYC).", "phonopy, phonon density of states from given force constants (20 atoms): 4 s on 4 vCPUs (AMD EPYC).", "phonopy, phonon dispersion from given force constants (20 atoms): 1 s on 4 vCPUs (AMD EPYC).", "Together these used 107 vCPU-hours."]}}